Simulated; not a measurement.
{"formula": "BaAu4Sn", "space_group": "C2/m", "property": "relaxed structure and formation energy", "method": {"name": "r²SCAN", "program": "dft", "known_error": "On alloys and other crystals with few anions or none in our tests, it missed measured formation enthalpies by 0.05 eV per atom and volumes by 1.5% on average. Its competing phases and elements may have used any of our builds. Put on one zero, their energies agreed within 0.13 meV per atom in nine of ten, but about one magnetic run in fifty ended in another state."}, "notes": ["A learned potential took the relaxation's first steps, and DFT finished it. No distortion of lower symmetry was looked for, except any that an order of spins or orbitals brings, so the crystal may be unstable against one.", "The values with spin–orbit coupling rest on a further run, with no atom moved. All the others leave it out.", "The hull is built from a list of measured and predicted phases of these elements, in the same method. Most of those were relaxed by a learned potential and then loosely by DFT, which in a few left the potential's cell as it was.", "In our tests the cohesive energies of 22 transition metals missed by 0.4 eV per atom on average, and a compound carries its elements' errors in proportion.", "The states at the Fermi level are averaged over about 0.1 eV.", "A label such as Au1 counts that element's sites, in the structure's order.", "The formation energy is relative to bcc Ba, fcc Au and grey Sn.", "Our list of phases has no other structure of this formula, so none was compared.", "r²SCAN puts grey tin, the reference for Sn, about 0.1 eV per atom too far below white tin, the metal (against the real difference in Mehl et al., arXiv:2010.07168). So a metal's formation energy can be about 0.1 eV too high for each Sn atom, as our fit to measured intermetallics also finds, with a wide scatter. That changes its energy above the hull only where elemental Sn is a competing phase."], "values": {"formation_energy_eV_per_atom": -0.457, "energy_above_hull_meV_per_atom": 59, "cohesive_energy_eV_per_atom": 3.62, "band_gap_eV": 0.0, "states_at_fermi_level_per_eV_per_atom": 0.39, "unenhanced_sommerfeld_coefficient_mJ_per_K2_per_mol_of_atoms": 0.92, "density_g_per_cm3": 11.96, "volume_Å3_per_atom": 24.16, "magnetic_order": "none", "formation_energy_with_spin_orbit_eV_per_atom": -0.454, "band_gap_with_spin_orbit_eV": 0.0, "states_at_fermi_level_with_spin_orbit_per_eV_per_atom": 0.39, "dimensions_of_bonding": 3, "is_polar": false, "nearest_neighbours_Å": {"Au–Au": 2.75, "Au–Sn": 2.78, "Ba–Au": 3.39}, "neighbours": {"Ba": "13 Au at 3.39 to 4.02 Å and 3 Sn (1 at 3.57 and 2 at 3.98 Å)", "Au1": "4 Au (2 at 2.86 and 2 at 2.87 Å), 2 Sn at 2.96 Å and 4 Ba (2 at 3.45 and 2 at 4.02 Å) [1 more Au at 3.75 Å]", "Au2": "6 Au (2 at 2.75, 2 at 2.87 and 2 at 3.22 Å), 1 Sn at 2.78 Å and 3 Ba (1 at 3.42, 1 at 3.46 and 1 at 3.64 Å)", "Au3": "6 Au at 2.75 to 3.23 Å, 2 Sn at 2.78 and 2.90 Å and 3 Ba (1 at 3.39, 1 at 3.41 and 1 at 3.86 Å)", "Sn": "7 Au (3 at 2.78, 2 at 2.90 and 2 at 2.96 Å), 1 Sn at 3.57 Å and 3 Ba (1 at 3.57 and 2 at 3.98 Å)"}, "lowest_mixture_of_other_formulas": [{"formula": "BaAu5", "space_group": "P6/mmm", "share_of_atoms": 0.5, "formation_energy_eV_per_atom": -0.486, "structure_is_from": "the Materials Project"}, {"formula": "BaAu2Sn2", "space_group": "P4/nmm", "share_of_atoms": 0.278, "formation_energy_eV_per_atom": -0.641}, {"formula": "BaAu5Sn2", "space_group": "Pnma", "share_of_atoms": 0.222, "formation_energy_eV_per_atom": -0.424, "structure_is_by_analogy": true}], "energy_above_that_mixture_meV_per_atom": 59}, "structure": {"cell": {"a": 11.037, "b": 7.824, "c": 7.063, "beta": 108.06}, "sites": [["Ba", "4i", 0.1645, 0, 0.7708], ["Au", "4g", 0, 0.2601, 0], ["Au", "4i", 0.1531, 0, 0.2497], ["Au", "8j", 0.1216, 0.307, 0.4184], ["Sn", "4i", 0.4044, 0, 0.245]], "relaxed_in": "r²SCAN", "before_relaxation": {"source": "a calculated one from the Alexandria database", "space_group": "C2/m", "cell": {"a": 11.087, "b": 7.952, "c": 7.144, "beta": 108.12}, "sites": [["Ba", "4i", 0.1652, 0, 0.7713], ["Au", "4g", 0, 0.2602, 0], ["Au", "4i", 0.1536, 0, 0.2531], ["Au", "8j", 0.1205, 0.3057, 0.4203], ["Sn", "4i", 0.4042, 0, 0.244]]}}, "notes_on_the_results": {"notes": ["No lower state came from starting with parallel spins."]}, "run_times": {"relaxation_and_ground_state": ["The learned potential PET-MAD, first guess at the structure, which DFT may not use (12 atoms): 19 s on 4 vCPUs (AMD EPYC).", "r²SCAN single point, 2 runs (12 atoms): 9 s (30 k-points, spin-polarised) and 10 s (147 k-points, light settings) on 4 vCPUs (AMD EPYC).", "r²SCAN single point, 3 runs (12 atoms): from 22 s (147 k-points, spin-polarised, light settings) to 48 s (384 k-points) on 16 vCPUs (Intel Xeon), summing to 94 s.", "r²SCAN relaxation (12 atoms, 144 k-points, 7 steps): 35 s on 16 vCPUs (Intel Xeon).", "r²SCAN single point with band energies (12 atoms, 160 k-points, bands at 242 k-points): 22 s on 16 vCPUs (Intel Xeon).", "r²SCAN single point with density of states (12 atoms, 75 k-points, 600-point k-mesh for the density of states): 30 s on 16 vCPUs (Intel Xeon).", "r²SCAN+SOC single point with density of states (12 atoms, 75 k-points, 600-point k-mesh for the density of states): 2.1 min on 16 vCPUs (Intel Xeon).", "Together these used 85 vCPU-minutes."]}}